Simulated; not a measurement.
{"formula": "Ag4MnGe2S7", "space_group": "Cc", "property": "electric field gradients and quadrupole couplings", "method": {"name": "r²SCAN", "program": "dft", "known_error": "In our tests on 74 crystals, none a known magnet or with a U, 83 quadrupole couplings lay typically 10% from the measured ones, but small ones can be far off, and in four salts with nearly degenerate d orbitals Fe's Mössbauer splittings were mostly 1.6 to 3 times too large."}, "notes": ["The gradients are for atoms at rest. Vzz is the tensor's principal value of largest size. A coupling is the size of eQVzz/h, for the isotope's tabulated quadrupole moment Q (Stone, IAEA, INDC(NDS)-0833, 2021). A site's number counts its element's sites in the structure's order.", "The gradients are those of the magnetic state, whose order, uneven filling of the orbitals or slight distortion can give a site a gradient or an asymmetry that the structure's symmetry forbids. Where it makes a site's atoms differ, the largest is given. An NQR line leaves out the hyperfine field of that order, which would split it.", "The remaining notes are on the crystal's structure and ground state.", "r²SCAN can choose the wrong magnetic order, or give one to a crystal that really has none."], "caution": "Some of these results are doubtful; see the notes after them.", "structure": {"cell": {"a": 17.499, "b": 6.776, "c": 10.463, "beta": 93.29}, "sites": [["Ag", "4a", 0, 0.1222, 0], ["Ag", "4a", 0.0596, 0.3164, 0.3444], ["Ag", "4a", 0.2143, 0.3017, 0.0687], ["Ag", "4a", 0.2771, 0.1676, 0.4489], ["Mn", "4a", 0.4307, 0.1805, 0.1574], ["Ge", "4a", 0.1408, 0.1731, 0.7396], ["Ge", "4a", 0.3533, 0.3265, 0.7943], ["S", "4a", 0.0495, 0.2073, 0.582], ["S", "4a", 0.1042, 0.3332, 0.9072], ["S", "4a", 0.1745, 0.135, 0.2705], ["S", "4a", 0.245, 0.3348, 0.6575], ["S", "4a", 0.3353, 0.1785, 0.9788], ["S", "4a", 0.3846, 0.3615, 0.3368], ["S", "4a", 0.4443, 0.1753, 0.6916]], "relaxed_in": "r²SCAN", "starting_structure": "a guess, made by putting other elements into another crystal's structure, and relaxing or resizing it with learned potentials"}, "values": {"sites": {"Ag1": {"Vzz_1e21_V_per_m2": 5.2, "asymmetry": 0.43}, "Ag2": {"Vzz_1e21_V_per_m2": 7.2, "asymmetry": 0.37}, "Ag3": {"Vzz_1e21_V_per_m2": 6.81, "asymmetry": 0.16}, "Ag4": {"Vzz_1e21_V_per_m2": -3.66, "asymmetry": 0.37}, "Mn": {"Vzz_1e21_V_per_m2": 2.3, "asymmetry": 0.42, "Vzz_axis": "at 86° to its shortest bond (to S)", "isotope": "55Mn", "quadrupole_coupling_size_MHz": 18.3, "highest_NQR_line_MHz": 5.33}, "Ge1": {"Vzz_1e21_V_per_m2": 7.89, "asymmetry": 0.81, "isotope": "73Ge", "quadrupole_coupling_size_MHz": 37.4, "highest_NQR_line_MHz": 5.89}, "Ge2": {"Vzz_1e21_V_per_m2": 4.25, "asymmetry": 0.21, "isotope": "73Ge", "quadrupole_coupling_size_MHz": 20.2, "highest_NQR_line_MHz": 3.35}, "S1": {"Vzz_1e21_V_per_m2": 13.5, "asymmetry": 0.08, "isotope": "33S", "quadrupole_coupling_size_MHz": 22.6, "highest_NQR_line_MHz": 11.3}, "S2": {"Vzz_1e21_V_per_m2": 13.3, "asymmetry": 0.04, "isotope": "33S", "quadrupole_coupling_size_MHz": 22.3, "highest_NQR_line_MHz": 11.1}, "S3": {"Vzz_1e21_V_per_m2": 13.7, "asymmetry": 0.05, "isotope": "33S", "quadrupole_coupling_size_MHz": 23.0, "highest_NQR_line_MHz": 11.5}, "S4": {"Vzz_1e21_V_per_m2": -13.1, "asymmetry": 0.74, "isotope": "33S", "quadrupole_coupling_size_MHz": 22.1, "highest_NQR_line_MHz": 12.0}, "S5": {"Vzz_1e21_V_per_m2": 13.6, "asymmetry": 0.22, "isotope": "33S", "quadrupole_coupling_size_MHz": 22.8, "highest_NQR_line_MHz": 11.5}, "S6": {"Vzz_1e21_V_per_m2": 13.1, "asymmetry": 0.05, "isotope": "33S", "quadrupole_coupling_size_MHz": 22.1, "highest_NQR_line_MHz": 11.0}, "S7": {"Vzz_1e21_V_per_m2": 13.1, "asymmetry": 0.08, "isotope": "33S", "quadrupole_coupling_size_MHz": 22.0, "highest_NQR_line_MHz": 11.0}}}, "ground_state": {"method": "r²SCAN", "program": "dft", "energy_above_hull_meV_per_atom": 1, "magnetic_order": "antiferromagnetic"}, "notes_on_the_results": {"notes": ["By Löwdin's projections, Mn's d orbitals hold 5.35 electrons, and dxy + dx²−y² − (dxz + dyz)/2 − dz² is +0.03, with z along the axis of Vzz. These counts move charge from anions to cations, so they compare only between sites with like neighbours, and to about 0.03 electron. A positive imbalance makes Vzz more positive, but uneven p orbitals, which aren't counted, often outweigh it.", "Where the asymmetry is near 1, Vzz's sign and axis say little.", "The remaining notes are on the crystal's structure and ground state.", "Without a U, the gap in r²SCAN of a compound with moments on an open d shell can be several times too narrow."]}, "run_times": {"this_property": ["r²SCAN single point with electric field gradients (56 atoms, 40 k-points, spin-polarised): 13 min on 16 vCPUs (AMD EPYC).", "r²SCAN single point (56 atoms, 40 k-points, spin-polarised): 15 min on 16 vCPUs (AMD EPYC).", "Together these used 7.3 vCPU-hours."]}}